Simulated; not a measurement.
{"formula": "La3AuC", "space_group": "C2/m", "property": "relaxed structure and formation energy", "method": {"name": "r²SCAN", "program": "dft", "known_error": "On alloys and other crystals with few anions or none in our tests, it missed measured formation enthalpies by 0.05 eV per atom and volumes by 1.5% on average. Its competing phases and elements may have used any of our builds. Put on one zero, their energies agreed within 0.13 meV per atom in nine of ten, but about one magnetic run in fifty ended in another state."}, "notes": ["A learned potential took the relaxation's first steps, and DFT finished it. No distortion of lower symmetry was looked for, except any that an order of spins or orbitals brings, so the crystal may be unstable against one.", "The values with spin–orbit coupling rest on a further run, with no atom moved and the spins started along c. All the others leave it out.", "The hull is built from a list of measured and predicted phases of these elements, in the same method. Most of those were relaxed by a learned potential and then loosely by DFT, which in a few left the potential's cell as it was.", "In our tests the cohesive energies of 22 transition metals missed by 0.4 eV per atom on average, and a compound carries its elements' errors in proportion.", "The states at the Fermi level are averaged over about 0.1 eV.", "A label such as La1 counts that element's sites, in the structure's order.", "The formation energy is relative to double hcp La, fcc Au and graphite.", "Our list of phases has no other structure of this formula, so none was compared."], "caution": "Some of these results are doubtful; see the notes after them.", "values": {"formation_energy_eV_per_atom": -0.464, "energy_above_hull_meV_per_atom": 40, "cohesive_energy_eV_per_atom": 5.03, "band_gap_eV": 0.0, "states_at_fermi_level_per_eV_per_atom": 0.53, "unenhanced_sommerfeld_coefficient_mJ_per_K2_per_mol_of_atoms": 1.26, "density_g_per_cm3": 7.58, "volume_Å3_per_atom": 27.41, "magnetic_order": "antiferromagnetic", "kind_of_order_is_decided_in_this_method": true, "net_moment_μB_per_formula_unit": 0.0, "formation_energy_with_spin_orbit_eV_per_atom": -0.472, "band_gap_with_spin_orbit_eV": 0.0, "states_at_fermi_level_with_spin_orbit_per_eV_per_atom": 0.55, "dimensions_of_bonding": 3, "is_polar": false, "nearest_neighbours_Å": {"La–C": 2.54, "La–Au": 3.15}, "neighbours": {"La1": "1 C at 2.54 Å, 4 Au (2 at 3.15 and 2 at 3.34 Å) and 6 La (2 at 3.70, 2 at 3.77 and 2 at 3.91 Å)", "La2": "2 C at 2.65 Å (95° apart), 3 Au (1 at 3.17 and 2 at 3.21 Å) and 7 La at 3.63 to 3.91 Å", "La3": "3 C (1 at 2.58 and 2 at 2.68 Å) and 9 La at 3.63 to 3.91 Å", "Au": "7 La at 3.15 to 3.34 Å and 1 Au at 3.20 Å", "C": "6 La at 2.54 to 2.68 Å [CLa₆ octahedron, angles 86 to 95°]"}, "lowest_mixture_of_other_formulas": [{"formula": "La5Au2C2", "space_group": "Pbam", "share_of_atoms": 0.6, "formation_energy_eV_per_atom": -0.554, "structure_is_by_analogy": true}, {"formula": "La2Au", "space_group": "Pnma", "share_of_atoms": 0.2, "formation_energy_eV_per_atom": -0.632, "structure_is_from": "the Materials Project"}, {"formula": "La2C", "space_group": "R-3m", "share_of_atoms": 0.2, "formation_energy_eV_per_atom": -0.223, "structure_is_by_analogy": true}], "energy_above_that_mixture_meV_per_atom": 40}, "structure": {"cell": {"a": 14.744, "b": 3.907, "c": 9.541, "beta": 93.89}, "sites": [["La", "4i", 0.0438, 0, 0.2071], ["La", "4i", 0.2443, 0, 0.8124], ["La", "4i", 0.3541, 0, 0.4835], ["Au", "4i", 0.4006, 0, 0.0571], ["C", "4i", 0.197, 0, 0.3462]], "relaxed_in": "r²SCAN", "before_relaxation": {"source": "a calculated one from the Alexandria database", "space_group": "C2/m", "cell": {"a": 14.886, "b": 3.881, "c": 9.476, "beta": 93.13}, "sites": [["La", "4i", 0.0442, 0, 0.2122], ["La", "4i", 0.2456, 0, 0.813], ["La", "4i", 0.3527, 0, 0.4797], ["Au", "4i", 0.4021, 0, 0.059], ["C", "4i", 0.1955, 0, 0.3458]]}}, "notes_on_the_results": {"notes": ["Through its 1 C, La1 shares corners with 5 La (La–C–La 91 to 179°). Through its 2 C, La2 shares an edge with 1 La, and corners with 8 La (La–C–La 88 to 177°). Through its 3 C, La3 shares edges with 3 La, and corners with 9 La (La–C–La 88 to 179°). That count leaves out Au.", "Only some starts reach its moments, and DFT often gives such a metal moments that the real one lacks, so this one's may not be real."]}, "run_times": {"relaxation_and_ground_state": ["The learned potential PET-MAD, first guess at the structure, which DFT may not use (10 atoms): 17 s on 4 vCPUs (AMD EPYC).", "r²SCAN single point, 2 runs (10 atoms): 25 s (120 k-points, light settings) and 70 s (40 k-points, spin-polarised) on 4 vCPUs (Intel Xeon).", "r²SCAN single point, 13 runs: from 9 s (10 atoms, 120 k-points, spin-polarised, light settings) to 54 s (10 atoms, 432 k-points, spin-polarised) on 16 vCPUs, summing to 6.0 min.", "r²SCAN relaxation, 2 runs (10 atoms, 144 k-points): 7 s (5 steps) and 40 s (spin-polarised, 8 steps) on 16 vCPUs (AMD EPYC).", "r²SCAN single point with band energies (20 atoms, 216 k-points, bands at 125 k-points, spin-polarised): 99 s on 16 vCPUs (AMD EPYC).", "r²SCAN single point with density of states (20 atoms, 40 k-points, 320-point k-mesh for the density of states, spin-polarised): 1.7 min on 16 vCPUs (Intel Xeon).", "r²SCAN+SOC single point with density of states (20 atoms, 40 k-points, 320-point k-mesh for the density of states): 5.4 min on 16 vCPUs (AMD EPYC).", "Together these used 4.3 vCPU-hours."]}}